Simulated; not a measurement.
{"formula": "Ca2UN3", "space_group": "Immm", "property": "relaxed structure and formation energy", "method": {"name": "r²SCAN", "program": "dft", "known_error": "On compounds of Pa to Cm in our tests, with or without rVV10, it missed over 50 measured formation enthalpies by 0.07 to 0.08 eV per atom and 147 volumes by 2.2% on average. Its competing phases and elements may have used any of our builds. Put on one zero, their energies agreed within 0.13 meV per atom in nine of ten, but about one magnetic run in fifty ended in another state."}, "notes": ["A learned potential took the relaxation's first steps, and DFT finished it. No distortion of lower symmetry was looked for, except any that an order of spins or orbitals brings, so the crystal may be unstable against one.", "The values with spin–orbit coupling rest on a further run, with no atom moved and the spins started along c. All the others leave it out. With Pa to Cm we haven't tested the coupling's effect on the formation energy against measurement, and it can differ much between functionals and between programs.", "The hull is built from a list of measured and predicted phases of these elements, in the same method. Most of those were relaxed by a learned potential and then loosely by DFT, which in a few left the potential's cell as it was.", "In our tests the cohesive energies of Th to Cm missed by up to 1 eV per atom.", "A label such as N1 counts that element's sites, in the structure's order.", "The formation energy is relative to fcc Ca, α-U and N₂ molecules.", "A partly filled 5f shell has several states in r²SCAN, and a calculation can end in one that is up to 0.1 eV per atom above the lowest, with another gap and another ranking of the magnetic orders. In our tests against measurement, r²SCAN bound U₂N₃ too strongly, by 0.12 to 0.15 eV per atom, though it had UN's formation energy right.", "The moments on uranium are the spins alone, without the orbital moment, which opposes the spin and is usually as large or larger. The real moments on uranium, and their order, may be quite different, or they may vanish.", "Uranium has no stable isotope, so this crystal is radioactive.", "Its gap is called direct or indirect in the zone of the magnetic cell, which is twice as large as the crystal's primitive cell and folds its bands. r²SCAN puts the filled 5f levels of uranium too high and the empty ones too low, so the real gap may be much wider than r²SCAN's.", "With spin–orbit coupling a gap in r²SCAN is usually too narrow, so it needn't be nearer the real one than the gap without.", "r²SCAN can choose the wrong magnetic order, or give one to a crystal that really has none."], "values": {"formation_energy_eV_per_atom": -1.559, "energy_above_hull_meV_per_atom": 25, "cohesive_energy_eV_per_atom": 5.56, "band_gap_eV": 0.96, "gap_is_direct": false, "least_direct_gap_eV": 1.1, "density_g_per_cm3": 6.72, "volume_Å3_per_atom": 14.83, "magnetic_order": "antiferromagnetic", "kind_of_order_is_decided_in_this_method": true, "net_moment_μB_per_formula_unit": 0.0, "formation_energy_with_spin_orbit_eV_per_atom": -1.582, "band_gap_with_spin_orbit_eV": 0.84, "dimensions_of_bonding": 3, "is_polar": false, "nearest_neighbours_Å": {"U–N": 2.27, "Ca–N": 2.43}, "neighbours": {"Ca": "6 N (2 at 2.43, 2 at 2.47 and 2 at 2.71 Å) [CaN₆ octahedron, uneven bonds, angles 81 to 95°]", "U": "6 N (4 at 2.27 and 2 at 2.42 Å), 10 Ca (8 at 3.46 and 2 at 3.50 Å) and 2 U at 3.51 Å [UN₆ octahedron, angles 79 to 101°]", "N1": "2 U at 2.42 Å and 4 Ca at 2.47 Å", "N2": "2 U at 2.27 Å and 4 Ca (2 at 2.43 and 2 at 2.71 Å)"}, "shortest_distances_of_other_pairs_Å": {"Ca–Ca": 3.47}, "lowest_mixture_of_other_formulas": [{"formula": "Ca5U3N8", "space_group": "R-3m", "share_of_atoms": 0.667, "formation_energy_eV_per_atom": -1.541, "structure_is_from": "Alexandria"}, {"formula": "Ca3UN4", "space_group": "P2/c", "share_of_atoms": 0.333, "formation_energy_eV_per_atom": -1.511, "structure_is_by_analogy": true}], "energy_above_that_mixture_meV_per_atom": -28}, "structure": {"cell": {"a": 3.511, "b": 4.832, "c": 10.488}, "sites": [["Ca", "4i", 0, 0, 0.3339], ["U", "2a", 0, 0, 0], ["N", "2d", 0.5, 0, 0.5], ["N", "4j", 0.5, 0, 0.1374]], "relaxed_in": "r²SCAN", "before_relaxation": {"source": "a calculated one from the Open Quantum Materials Database", "space_group": "Immm", "cell": {"a": 3.505, "b": 4.824, "c": 10.435}, "sites": [["Ca", "4i", 0, 0, 0.3334], ["U", "2a", 0, 0, 0], ["N", "2d", 0.5, 0, 0.5], ["N", "4j", 0.5, 0, 0.1368]]}}, "notes_on_the_results": {"notes": ["Through its 6 N, Ca shares edges with 7 Ca and 5 U, and corners with 4 Ca (Ca–N–Ca 166 to 180°) and 2 U. Through its 6 N, U shares edges with 10 Ca and 2 U, and corners with 4 Ca and 2 U (U–N–U 180°).", "The crystal lies 25 meV per atom above another structure of this formula, one built by analogy with a form of Nd₂UN₃, in space group Fddd. That structure has a formation energy of −1.584 eV per atom and 15.0 Å³ per atom, and is listed with 24 atoms in its primitive cell. On its own mesh of k-points, that structure's gap is 0.9 eV in r²SCAN (a full calculation may find another magnetic order, and a gap that differs by about 1 eV).", "The relaxed crystal is itself among the listed phases, one from OQMD."]}, "run_times": {"relaxation_and_ground_state": ["The learned potential PET-OMat, first guess at the structure, which DFT may not use (6 atoms): 9 s on 4 vCPUs (AMD EPYC).", "r²SCAN single point, 14 runs: from 4 s (6 atoms, 135 k-points, light settings) to 19 s (6 atoms, 576 k-points, spin-polarised) on 4 vCPUs, summing to 2.7 min.", "r²SCAN single point, 3 runs (spin-polarised): from 14 s (24 atoms, 36 k-points, light settings) to 19 s (12 atoms, 288 k-points) on 16 vCPUs (Intel Xeon), summing to 49 s.", "r²SCAN relaxation (6 atoms, 192 k-points, spin-polarised, 7 steps): 1.9 min on 4 vCPUs (Intel Xeon).", "r²SCAN single point with band energies, 3 runs (12 atoms, 288 k-points, spin-polarised): from 10 s (bands at 28 k-points) to 23 s (bands at 209 k-points) on 16 vCPUs, summing to 54 s.", "r²SCAN single point with band energies (12 atoms, 80 k-points, bands at 12 k-points, spin-polarised): 11 s on 4 vCPUs (AMD EPYC).", "r²SCAN+SOC single point with band energies, 2 runs (12 atoms, 80 k-points): 9 s (bands at 12 k-points) and 27 s (with a search for the band edges over many further k-points) on 16 vCPUs.", "Together these used 57 vCPU-minutes."]}}